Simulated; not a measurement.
{"formula": "Tl2SrUSe4", "space_group": "P2/m", "property": "magnetic ordering temperature, exchange couplings and magnons", "method": {"name": "r²SCAN+rVV10 fit to collinear orders' energies, with a classical Monte Carlo", "program": "The DFT code and UppASD 6.0.2", "known_error": "Our tests had too few crystals with such spins to give its error."}, "notes": ["The couplings are from the energies of collinear orders, with the relaxed crystal held. 16 runs were made, in cells of up to 32 atoms. The k-meshes have 24 to 48 points.", "The Curie–Weiss temperature is much rougher than an ordering temperature, and can have the wrong sign where couplings compete.", "With the same couplings, quantum spins S would have mean-field and Curie–Weiss temperatures (S + 1)/S times as large as these classical ones.", "The remaining notes are on the crystal's structure and ground state.", "A partly filled 5f shell has several states in r²SCAN, and a calculation can end in one that is up to 0.1 eV per atom above the lowest, with another gap and another ranking of the magnetic orders.", "The ground state's moments on uranium are the spins alone, without the orbital moments that spin–orbit coupling brings. The real moments on uranium, and their order, may be quite different, or they may vanish.", "r²SCAN puts the filled 5f levels of uranium too high and the empty ones too low, so the real gap may be much wider than r²SCAN's.", "With spin–orbit coupling a gap in r²SCAN+rVV10 is usually too narrow, so it needn't be nearer the real one than the gap without.", "r²SCAN+rVV10 can choose the wrong magnetic order, or give one to a crystal that really has none."], "caution": "Some of these results are doubtful; see the notes after them.", "structure": {"cell": {"a": 7.462, "b": 4.318, "c": 7.996, "beta": 107.96}, "sites": [["Tl", "1a", 0, 0, 0], ["Tl", "1e", 0.5, 0.5, 0], ["Sr", "1f", 0, 0.5, 0.5], ["U", "1g", 0.5, 0, 0.5], ["Se", "2m", 0.2646, 0, 0.7126], ["Se", "2n", 0.2817, 0.5, 0.2902]], "relaxed_in": "r²SCAN+rVV10", "starting_structure": "a calculated one from the Alexandria database"}, "values": {"neel_temperature_K": null}, "ground_state": {"method": "r²SCAN+rVV10", "program": "dft", "energy_above_hull_meV_per_atom": 19, "magnetic_order": "antiferromagnetic"}, "notes_on_the_results": {"notes": ["The fit is too poor for any of the figures below to be given as a value. Such a misfit comes from couplings of more than two spins, from orbitals that are filled differently in different orders, or from longer couplings than could be fitted.", "They are fitted to E = −Σ J e·e over pairs of unit vectors, so a positive J favours parallel spins. There are 5 couplings, out to 8.6 Å, which take in those of longer bonds. Of the couplings, 4 are too small to tell from none, and taken as none. The fit misses the energies by 4.1 meV per spin, where those energies span 27 meV per spin. The spins are U 2.0 μB, by the orders' net moments. Spin–orbit coupling is left out, and the functional describes the f moments of U badly, so what follows may be far from the truth.", "The chief couplings in meV, each with the first atom's number of such neighbours: U–U +6.63 (2 at 4.32 Å).", "All of one atom's couplings add up to: U +13.3 meV.", "In the model this order is stable against every small turn, so no spiral, canting or other order lies lower.", "In a classical Monte Carlo (UppASD) it orders at 1.1 K, against 51 K in mean field. Its couplings of over a twentieth of the strongest join the spins only into chains. The Monte Carlo's figure then rests on what little holds the order together, and on the shape of the sample that was simulated, so it isn't given as a value. Whether and where the real crystal orders would also depend on quantum fluctuations and on the anisotropy, which is left out. The Curie–Weiss temperature is +51 K for these classical spins.", "Magnons, by UppASD's linear spin-wave theory without anisotropy: their band is 27 meV wide, and a softer mode lies below the long waves, so no speed is given for them."]}, "run_times": {"this_property": ["r²SCAN+rVV10 single point, 16 runs (spin-polarised): from 8 s (16 atoms, 48 k-points) to 81 s (32 atoms, 24 k-points) on 16 vCPUs, summing to 7.5 min.", "UppASD, classical Heisenberg Monte Carlo temperature scan with the model's ground state and spin waves (2 spins and 2 couplings per cell, supercells of some thousands of spins): 34 s on 16 vCPUs (AMD EPYC).", "Together these used 2.2 vCPU-hours."]}}